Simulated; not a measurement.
{"formula": "CsSnI3", "space_group": "Pnma", "property": "relaxed structure and ground state", "method": {"name": "HSEsol", "program": "dft", "in_general": "The crystal is relaxed with density functional theory in a plane-wave PAW code, using HSEsol, a hybrid of PBEsol with a quarter of exact exchange at short range, with spin. DFT starts from a learned potential's guess (PET-MAD or PET-OMat) where that lies near the starting structure, and from the starting structure too where the guess goes far. A few collinear magnetic orders are tried wherever a moment survives, and the relaxation keeps the starting symmetry unless such an order lowers it. All this is at 0 K, for perfectly ordered crystals, without zero-point energy, spin–orbit coupling, a Hubbard U or long-range dispersion forces. Here r²SCAN relaxes each crystal first and searches its magnetic orders. HSEsol then relaxes it again on a coarser k-mesh, and its energy is corrected to the usual mesh by the change that r²SCAN shows between the two. In HSE06, where we tested it, that leaves an error of about 2 meV per atom in an insulator, and up to 20 in a metal. Where both functionals give a crystal no moments and a gap of over 0.15 eV, and r²SCAN shows that the coarser mesh displaces its structure, that is corrected in the same way.", "caveats": ["Spin–orbit coupling, which is left out, may narrow this gap. In our tests on 207 iodides, pooled over methods from PBE and r²SCAN to hybrids and G₀W₀, it took 0.2 eV off the gap in the median, and up to 0.5.", "HSEsol keeps HSE06's screening length, which HSE06's authors chose partly by its agreement with 13 solids' measured band gaps, and this crystal may have been among them.", "Two forms have this group. This is the yellow one, and the black perovskite is calculated apart."]}, "values": {"volume_Å3_per_atom": 43.04, "density_g_per_cm3": 4.88, "formation_energy_eV_per_atom": -1.022, "band_gap_eV": 2.57, "least_direct_gap_eV": 2.66, "magnetic_order": "none"}, "structure": {"cell": {"a": 10.429, "b": 4.693, "c": 17.588}, "sites": [["Cs", "4c", 0.0824, 0.25, 0.1702], ["Sn", "4c", 0.3422, 0.25, 0.939], ["I", "4c", 0.2061, 0.25, 0.7906], ["I", "4c", 0.3355, 0.25, 0.4986], ["I", "4c", 0.4708, 0.25, 0.1156]], "relaxed_in": "HSEsol", "starting_structure": "a measured one from the Crystallography Open Database", "before_relaxation": {"space_group": "Pnma", "cell": {"a": 10.349, "b": 4.763, "c": 17.684}, "sites": [["Cs", "4c", 0.0862, 0.25, 0.1696], ["Sn", "4c", 0.343, 0.25, 0.937], ["I", "4c", 0.204, 0.25, 0.7913], ["I", "4c", 0.3334, 0.25, 0.4993], ["I", "4c", 0.4694, 0.25, 0.1182]]}}, "measured": ["Measured at 300 K: a = 10.349 Å, b = 4.763 Å and c = 17.684 Å (Chung et al., Journal of the American Chemical Society, 2012; COD 4117956). The relaxed volume is 1.2% smaller. In the measured cell, the relaxed fractional coordinates put every atom within 0.05 Å of its measured place."], "notes_on_the_results": {"notes": ["Relaxed CsSnI₃: space group Pnma, 20 atoms in the primitive cell, 43.04 Å³ per atom, 4.88 g/cm³", "Neighbours: Cs has 9 I at 3.85 to 4.16 Å. Sn has 6 I at 2.97 to 3.38 Å [SnI₆ octahedron, uneven bonds, angles 85 to 96°]. I1 has 1 Sn at 2.97 Å and 4 Cs (2 at 3.85 and 2 at 3.88 Å). I2 has 2 Sn at 3.17 Å (96° apart) and 3 Cs (2 at 3.92 and 1 at 3.93 Å). I3 has 3 Sn (2 at 3.20 and 1 at 3.38 Å) and 2 Cs at 3.94 and 4.16 Å.", "Formation energy: −1.022 eV per atom, from bcc Cs (space group Im-3m), grey Sn (space group Fd-3m) and solid I₂ (space group Cmce).", "Magnetism: no moments.", "r²SCAN had relaxed the crystal to 45.45 Å³ per atom.", "Band gap (HSEsol): 2.57 eV, indirect, from a point near k = (0, 0.17, 0) to the zone-boundary point k = (0.5, 0, 0.5). The least direct gap is 2.66 eV, at a point near k = (0.41, 0, 0). Spin–orbit coupling, which is left out, may narrow this gap. In our tests on 207 iodides, pooled over methods from PBE and r²SCAN to hybrids and G₀W₀, it took 0.2 eV off the gap in the median, and up to 0.5. On this structure r²SCAN's gap is 2.29 eV, and its least direct gap is 2.37 eV. Here k is in the reciprocal axes of the conventional cell."]}, "run_times": {"this_calculation": ["r²SCAN single point, 3 runs (20 atoms): from 22 s (8 k-points) to 85 s (12 k-points, spin-polarised) on 4 vCPUs (Intel Xeon), summing to 2.7 min.", "r²SCAN relaxation, 2 runs (20 atoms): 18 s (48 k-points, 2 steps) and 26 s (12 k-points, 7 steps) on 16 vCPUs (Intel Xeon).", "HSEsol relaxation (20 atoms, 8 k-points, 6 steps): 7.2 min on 32 vCPUs (AMD EPYC).", "r²SCAN single point with band energies, 2 runs (20 atoms, 12 k-points): 15 s (bands at 38 k-points) and 67 s (bands at 19 k-points) on 16 vCPUs.", "r²SCAN single point with band energies (20 atoms, 12 k-points, bands at 7 k-points): 36 s on 4 vCPUs (Intel Xeon).", "HSEsol single point with band energies (20 atoms, 10 k-points, bands at 3 k-points): 1.7 min on 32 vCPUs (AMD EPYC).", "Together these used 5.5 vCPU-hours."]}}